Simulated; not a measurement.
{"formula": "KSbBr6", "space_group": "P4_2/m", "property": "orbital make-up of the electronic states", "method": {"name": "r²SCAN+rVV10, with Löwdin's projections of the states", "program": "our DFT code", "known_error": "In our tests on 61 crystals, our DFT code and VASP agreed within 0.05 eV on a centre and 1 point on a share nine times in ten, but another choice of orbitals often changes a share by 10 to 60% of itself, and typically moves a centre by 0.1 eV, or by 0.3 for an early metal's d and 0.7 for a metal's p."}, "notes": ["Our DFT code projects the states on free atoms' orbitals, made orthogonal by Löwdin's method, and our own script averages over energy, so counts and shares are approximate.", "A shell's centre is the mean energy of the middle 80% of its filled states, over all its element's atoms, and its marks are the means around their 10% and 90% points. Its count includes its share of the bonds, so a formally empty shell has one too.", "Energies are from the valence-band top, and states are counted down to −17 eV. A shell may have gaps between its marks, so its centre is a mean and needn't be a level. Weight in a distant band can pull a mark far out, and the centre too.", "The shares of the highest filled and the lowest empty state are means over any states that are degenerate with them. Those within 0.3 eV can differ, since a flatter band nearby can outweigh that state.", "The rest of the states lies in shells that aren't named, such as most elements' outer s, or in no orbital, as between the atoms. Most metals' empty p shells aren't projected on, so their neighbours' counts and shares take in part of that weight.", "These states are calculated without spin–orbit coupling, which would split Br 4p and Sb 5p.", "The remaining notes are on the crystal's structure and ground state.", "The gap of a halide in r²SCAN+rVV10 is typically 25 to 35% too narrow, by our tests."], "values": {"filled_shells": {"K 3p": {"electrons_per_atom": 6.0, "centre_eV": -11.73, "lower_mark_eV": -11.8, "upper_mark_eV": -11.7}, "Sb 5s": {"electrons_per_atom": 1.4, "centre_eV": -9.68, "lower_mark_eV": -14.9, "upper_mark_eV": -8.4}, "Sb 5p": {"electrons_per_atom": 2.4, "centre_eV": null, "lower_mark_eV": null, "upper_mark_eV": -3.7}, "Br 4p": {"electrons_per_atom": 5.3, "centre_eV": -1.3, "lower_mark_eV": -3.6, "upper_mark_eV": -0.3}}, "shares_within_0.3_eV_of_the_valence_band_top_percent": {"Br 4p": 99, "the rest": 1}, "shares_within_0.3_eV_of_the_conduction_band_bottom_percent": {"Br 4p": 70, "Sb 5s": 27, "the rest": 2}, "shares_of_the_highest_filled_state_percent": {"Br 4p": 100}, "shares_of_the_lowest_empty_state_percent": {"Br 4p": 66, "Sb 5s": 27, "the rest": 7}}, "structure": {"cell": {"a": 6.947, "c": 11.487}, "sites": [["K", "2e", 0, 0, 0.25], ["Sb", "2c", 0, 0.5, 0], ["Br", "4j", 0.1992, 0.1835, 0], ["Br", "8k", 0.2321, 0.6283, 0.157]], "relaxed_in": "r²SCAN+rVV10", "starting_structure": "a calculated one, made by putting other elements into a structure from the Materials Project or the Crystallography Open Database and relaxing it with the learned potential PET-OMat"}, "ground_state": {"method": "r²SCAN+rVV10", "program": "our DFT code", "energy_above_hull_meV_per_atom": 10, "magnetic_order": "none"}, "notes_on_the_results": {"notes": ["Part of Sb 5p lies far down, among the s bands, which pull its lower mark down to −14.0 eV, and can pull its centre too, which comes out at −5.76 eV, so neither is given as a value.", "The highest energy at which K 3p holds most of the states is −11.66 eV, and the next band begins 3.10 eV above that.", "The remaining notes are on the crystal's structure and ground state.", "The crystal lies 10 meV per atom above another structure of this formula, one from Alexandria in space group C2/c."]}, "run_times": {"this_property": ["Our DFT code, r²SCAN+rVV10 single point with density of states (16 atoms, 48 k-points, 320-point k-mesh for the density of states): 63 s on 16 vCPUs (Intel Xeon)."]}}